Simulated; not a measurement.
{"material": "amorphous Si₄₆Ge₃₂Al₂₂ oxide", "family": "silicate glasses and oxynitrides", "design": {"base": "Si", "second": "Al", "second_percent": 22, "third": "Ge", "third_percent": 32, "fourth": null, "fourth_percent": 0, "nitrogen": 0}, "nominal_atomic_percent": {"Al": 7.61, "Ge": 11.07, "O": 65.4, "Si": 15.92}, "method": "The learned potential PET-MAD-S 1.6 cooled 6 melts of about 100 atoms (starting temperature 3800 to 4500 K) at 85 to 98 K/ps, with its pressure corrected to DFT's, to 45% of their starting temperature, and then to 300 K in a few ps. r²SCAN+rVV10 then relaxed each glass's atoms and volume at 0 K. Springs kept the hot anions from pairing. So fast a quench leaves more disorder than a real glass has, and the composition may really crystallise or unmix. VASP then calculated the cells in r²SCAN+rVV10 at one k-point, without spin. A cell counts as relaxed if no force is over 0.15 eV/Å. A learned potential proposes how the ions follow a strain or a field, and directions in which it slides are pinned. That can leave one cell's modulus a fifth too high. The moduli are Voigt's averages, an upper bound. Neighbours are counted within 1.32 times the cation's usual distance to its three nearest anions, and their means are over the cations. The mean bond length averages each kind of bond's median. The formation energy is from the elements' crystals and molecules, whose runs had their own cutoff and k-meshes, with no correction. The electrons' responses are plain r²SCAN's. The spectrum is of independent electrons on a finer mesh, with the empty bands raised by HSE06's shift. Tauc's line is fitted where α is 30,000 to 200,000 per cm, and no gap is given where it ends well below the cells' lowest transitions. The index is at 633 nm, from ε∞ in a finite field, with that spectrum's dispersion.", "check_against_measurements": {"summary": "Against measurements on dense films and bulk glasses of oxides and oxynitrides, this method's mean error, and its root-mean-square error in a change, were: density 1% low and 5% (45 cases); Young's modulus 18% low and 21% (29 cases); index 1% high and 3% (34 cases); dielectric constant κ 3% low and 37% (76 cases); Tauc gap 13% low and 23% (31 cases, and 1 with no value). Over amorphous materials of all sorts, they were 1% high and 2% for 50 bond lengths, and 1% high and 13% for 53 coordination numbers. No formation energy or thermal conductivity was compared.", "properties": {"density": {"bar": "met", "least_change_taken_as_resolved": "12%"}, "Young's modulus": {"bar": "missed, with an error in a change of 21% (23% among films), against a bar of 11% and 64% for predicting no change", "least_change_taken_as_resolved": "26%"}, "refractive index": {"bar": "missed, with an error in a change of 4.1% among films, against a bar of 3.5% and 19% for predicting no change", "least_change_taken_as_resolved": "7%"}, "dielectric constant κ": {"bar": "missed, with an error in a change of 37% (45% among films), against a bar of 15% and 90% for predicting no change", "least_change_taken_as_resolved": "45%"}, "Tauc gap": {"bar": "missed, with an error in a change of 23%, against a bar of 9% and 39% for predicting no change", "least_change_taken_as_resolved": "26%"}, "mean bond length": {"bar": "missed, with an error in a change of 2.7% among films, against a bar of 2% and 22% for predicting no change", "least_change_taken_as_resolved": "4%"}, "mean coordination number": {"bar": "missed, with an error in a change of 13% (15% among films), against a bar of 10% and 69% for predicting no change", "least_change_taken_as_resolved": "17%"}}}, "density_g_per_cm3": {"mean": 2.79, "standard_error": 0.035, "cells": 6}, "youngs_modulus_gpa": {"mean": 62.24, "standard_error": 2.179, "cells": 6}, "refractive_index": {"mean": 1.529, "standard_error": 0.008, "cells": 4}, "static_dielectric_constant": {"mean": 4.814, "standard_error": 0.157, "cells": 4}, "tauc_gap_ev": {"mean": 5.474, "standard_error": 0.217, "cells": 4}, "mean_coordination": {"mean": 4.062, "standard_error": 0.019, "cells": 6}, "mean_bond_length_angstrom": {"mean": 1.693, "standard_error": 0.003, "cells": 6}, "formation_energy_ev_per_atom": {"mean": -2.567, "standard_error": 0.009, "cells": 6}, "reuss_lower_bound_on_youngs_modulus_gpa": 55.495, "neighbours": {"Al": {"O": {"number": 4.152, "median_distance_angstrom": 1.758}}, "Ge": {"O": {"number": 4.076, "median_distance_angstrom": 1.747}}, "O": {"Al": {"number": 0.486, "median_distance_angstrom": 1.758}, "Ge": {"number": 0.684, "median_distance_angstrom": 1.747}, "Si": {"number": 0.98, "median_distance_angstrom": 1.622}}, "Si": {"O": {"number": 4.01, "median_distance_angstrom": 1.622}}}, "spectrum": {"note": "Near and below the gap it includes the defect states that so fast a quench leaves.", "photon_energy_ev": [4.5, 5.0, 5.5, 6.0, 6.5, 7.0, 7.5, 8.0, 8.5], "epsilon_2": [0.0, 0.001, 0.006, 0.039, 0.149, 0.346, 0.583, 0.754, 0.811]}, "notes_on_the_results": {"remarks": ["HSE06's highest filled and lowest empty levels at Γ, which may be a defect's, lie 5.04, 5.46, 5.47, 5.02 eV apart in the cells. It puts the six levels on each side of the gap 1.33 eV further apart, on average, than r²SCAN does.", "Tauc's line is fitted to the cells' mean r²SCAN spectrum of independent electrons, raised by that much, where α is 30,000 to 200,000 cm⁻¹. α first reaches 10,000 cm⁻¹ at 6.15 eV and 100,000 cm⁻¹ at 7.30 eV.", "The cells' own indices are 1.541, 1.545, 1.520, 1.510, and those cells' mean density is 2.752 g/cm³."]}, "run_times": ["melt and quench on the learned potential PET-MAD-S 1.6 (with VASP's single points, to correct its pressure), 6 runs (96 to 101 atoms): 6,565 to 11,265 s each on 4 vCPUs (AMD EPYC).", "r²SCAN+rVV10 relaxation in VASP, 6 runs (96 to 101 atoms): 393 to 718 s each on 16 vCPUs (AMD EPYC, Intel Xeon).", "r²SCAN response to a field in VASP, 4 runs (96 to 101 atoms): 1,812 to 2,351 s each on 16 vCPUs (AMD EPYC).", "r²SCAN+rVV10 force constants in VASP, 4 runs (96 to 101 atoms): 1,128 to 1,766 s each on 16 vCPUs (AMD EPYC, Intel Xeon).", "r²SCAN+rVV10 elastic constants in VASP, 6 runs (96 to 101 atoms): 1,238 to 2,259 s each on 16 vCPUs (AMD EPYC, Intel Xeon).", "HSE06 levels in VASP, 4 runs (96 to 101 atoms): 144 to 275 s each on 16 vCPUs (AMD EPYC).", "r²SCAN optical spectrum in VASP, 4 runs (96 to 101 atoms): 560 to 1,076 s each on 16 vCPUs (AMD EPYC, Intel Xeon).", "r²SCAN response to a field in VASP (again, by damped steps, as the Born charges had missed their sum rule), 3 runs (96 to 101 atoms): 2,351 to 4,087 s each on 16 vCPUs (AMD EPYC)."]}